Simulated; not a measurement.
{"formula": "InSnICl2", "space_group": "P1", "property": "orbital make-up of the electronic states", "method": {"name": "r²SCAN+rVV10, with Löwdin's projections of the states", "program": "our DFT code", "known_error": "In our tests on 61 crystals, our DFT code and VASP agreed within 0.05 eV on a centre and 1 point on a share nine times in ten, but another choice of orbitals often changes a share by 10 to 60% of itself, and typically moves a centre by 0.1 eV, or by 0.3 for an early metal's d and 0.7 for a metal's p."}, "notes": ["Our DFT code projects the states on free atoms' orbitals, made orthogonal by Löwdin's method, and our own script averages over energy, so counts and shares are approximate.", "A shell's centre is the mean energy of the middle 80% of its filled states, over all its element's atoms, and its marks are the means around their 10% and 90% points. Its count includes its share of the bonds, so a formally empty shell has one too.", "Energies are from the valence-band top, and states are counted down to −17 eV. A shell may have gaps between its marks, so its centre is a mean and needn't be a level. Weight in a distant band can pull a mark far out, and the centre too.", "The shares of the highest filled and the lowest empty state are means over any states that are degenerate with them. Those within 0.3 eV can differ, since a flatter band nearby can outweigh that state.", "The rest of the states lies in shells that aren't named, such as most elements' outer s, or in no orbital, as between the atoms.", "These states are calculated without spin–orbit coupling, which would split I 5p, In 5p and Sn 5p.", "The remaining notes are on the crystal's structure and ground state.", "The gap of a halide in r²SCAN+rVV10 is typically 25 to 35% too narrow, by our tests.", "With spin–orbit coupling a gap in r²SCAN+rVV10 is usually too narrow, so it needn't be nearer the real one than the gap without."], "caution": "The crystal's structure or ground state is in some doubt; see the notes after the results.", "values": {"filled_shells": {"In 5s": {"electrons_per_atom": 1.9, "centre_eV": -2.73, "lower_mark_eV": -4.9, "upper_mark_eV": -0.4}, "In 5p": {"electrons_per_atom": 0.9, "centre_eV": null, "lower_mark_eV": null, "upper_mark_eV": -1.2}, "Sn 5s": {"electrons_per_atom": 1.8, "centre_eV": -5.33, "lower_mark_eV": -8.7, "upper_mark_eV": -0.8}, "Sn 5p": {"electrons_per_atom": 1.5, "centre_eV": null, "lower_mark_eV": null, "upper_mark_eV": -1.3}, "I 5p": {"electrons_per_atom": 5.2, "centre_eV": -1.81, "lower_mark_eV": -3.8, "upper_mark_eV": -0.7}, "Cl 3p": {"electrons_per_atom": 5.4, "centre_eV": -3.18, "lower_mark_eV": -5.2, "upper_mark_eV": -1.6}}, "shares_within_0.3_eV_of_the_valence_band_top_percent": {"I 5p": 26, "Cl 3p": 24, "In 5s": 22, "Sn 5s": 19, "Sn 5p": 5, "In 5p": 2, "the rest": 1}, "shares_within_0.3_eV_of_the_conduction_band_bottom_percent": {"Sn 5p": 45, "In 5p": 27, "I 5p": 9, "Cl 3p": 4, "Sn 5s": 3, "In 5s": 3, "the rest": 8}, "shares_of_the_highest_filled_state_percent": {"Cl 3p": 27, "I 5p": 24, "Sn 5s": 21, "In 5s": 21, "Sn 5p": 5, "In 5p": 2, "the rest": 1}, "shares_of_the_lowest_empty_state_percent": {"In 5p": 41, "Sn 5p": 33, "I 5p": 5, "Sn 5s": 5, "Cl 3p": 4, "In 5s": 3, "the rest": 10}}, "structure": {"cell": {"a": 5.546, "b": 5.531, "c": 6.247, "alpha": 69, "beta": 106.78, "gamma": 85.41}, "sites": [["In", "1a", 0, 0, 0], ["Sn", "1a", 0.5484, 0.2451, 0.4027], ["I", "1a", 0.3137, 0.4915, 0.869], ["Cl", "1a", 0.5463, 0.7987, 0.3291], ["Cl", "1a", 1.006, 0.2336, 0.3576]], "relaxed_in": "r²SCAN+rVV10", "starting_structure": "a calculated one, made by putting other elements into a structure from the Materials Project or the Crystallography Open Database and relaxing it with the learned potential PET-OMat"}, "ground_state": {"method": "r²SCAN+rVV10", "program": "our DFT code", "energy_above_hull_meV_per_atom": 81, "magnetic_order": "none"}, "notes_on_the_results": {"notes": ["Part of In 5p lies far down, among the s bands, which pull its lower mark down to −14.4 eV, and can pull its centre too, which comes out at −4.28 eV, so neither is given as a value.", "Part of Sn 5p lies far down, among the s bands, which pull its lower mark down to −14.5 eV, and can pull its centre too, which comes out at −4.59 eV, so neither is given as a value.", "The remaining notes are on the crystal's structure and ground state.", "The crystal's relaxation moved far from the starting structure."]}, "run_times": {"this_property": ["Our DFT code, r²SCAN+rVV10 single point with density of states (5 atoms, 5×5×5 k-mesh, 1,210-point k-mesh for the density of states): 63 s on 16 vCPUs (Intel Xeon)."]}}